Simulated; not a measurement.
{"formula": "K2Ce2US6", "space_group": "C2/m", "property": "magnetic ordering temperature, exchange couplings and magnons", "method": {"name": "r²SCAN+rVV10 fit to collinear orders' energies, with a classical Monte Carlo", "program": "The DFT code and UppASD 6.0.2", "known_error": "Our tests had too few crystals with such spins to give its error."}, "notes": ["The Curie–Weiss temperature is much rougher than an ordering temperature, and can have the wrong sign where couplings compete.", "The remaining notes are on the crystal's structure and ground state.", "r²SCAN leaves the 4f electron of trivalent Ce at the Fermi level, which can make an insulator a metal. A partly filled 4f shell has several states in r²SCAN, and a calculation can end in one that is up to 0.1 eV per atom above the lowest.", "A partly filled 5f shell has several states in r²SCAN, and a calculation can end in one that is up to 0.1 eV per atom above the lowest, with another gap and another ranking of the magnetic orders.", "The ground state's moments on uranium are the spins alone, without the orbital moments that spin–orbit coupling brings. The real moments on uranium, and their order, may be quite different, or they may vanish.", "r²SCAN puts the filled 5f levels of uranium too high and the empty ones too low, so the real gap may be much wider than r²SCAN's.", "r²SCAN+rVV10 can choose the wrong magnetic order, or give one to a crystal that really has none."], "caution": "Some of these results are doubtful; see the notes after them.", "structure": {"cell": {"a": 7.228, "b": 12.443, "c": 7.693, "beta": 108.39}, "sites": [["K", "4g", 0, 0.1699, 0], ["Ce", "4h", 0, 0.3342, 0.5], ["U", "2c", 0, 0, 0.5], ["S", "4i", 0.2472, 0, 0.2988], ["S", "8j", 0.2263, 0.1623, 0.7011]], "relaxed_in": "r²SCAN+rVV10", "starting_structure": "a calculated one from the Alexandria database"}, "values": {"neel_temperature_K": null}, "ground_state": {"method": "r²SCAN+rVV10", "program": "dft", "energy_above_hull_meV_per_atom": 49, "magnetic_order": "antiferromagnetic"}, "notes_on_the_results": {"notes": ["Those differ slightly, which adds to the error of any difference between the runs, and can by itself fail a check.", "The fit is too poor for any of the figures below to be given as a value. Such a misfit comes from couplings of more than two spins, from orbitals that are filled differently in different orders, or from longer couplings than could be fitted.", "The couplings are from the energies of collinear orders, with the relaxed crystal held. 22 runs were made, in cells of up to 22 atoms, of which 1 is left out, for moments that changed their sizes or directions. The k-meshes have 30 to 63 points. The order's distortion, which is averaged out of the structure, is left out of these runs too. It lowers the calculated order, so the model can understate that order's stability and its ordering temperature.", "They are fitted to E = −Σ J e·e over pairs of unit vectors, so a positive J favours parallel spins. There are 8 couplings, out to 7.7 Å, which take in those of longer bonds. Of the couplings, 7 are too small to tell from none, and taken as none. The fit has no separate term for 4 bonds within that reach, the shortest at 7.23 Å, so their couplings are either missing or taken in by others. The fit misses the energies by 8.7 meV per spin, where those energies span 36 meV per spin. The spins are Ce 1.0 and U 2.0 μB, by the orders' net moments. Spin–orbit coupling is left out, and the functional describes the f moments of Ce and U badly, so what follows may be far from the truth.", "The chief couplings in meV, each with the first atom's number of such neighbours and how their spins lie: Ce–U +4.56 (2 at 4.16 Å, half opposed).", "All of one atom's couplings add up to: Ce 0.00, U 0.00 meV. In such a sum each counts as positive where it favours this order. In the model, parallel spins lie 6.1 meV per spin below this order, with the structure held.", "Cooled in UppASD, the model ends in a spiral or canted state, 6.1 meV per spin below this order. In that state the Ce–U pairs at 4.16 Å that are opposed in this order have a mean cosine of +1.00. The gain is under twice what the fit misses its own energies by, so it doesn't show which state is really lower.", "In a classical Monte Carlo (UppASD) it is disordered even at a twenty-fifth of the 50 K of mean field, so no ordering temperature or magnons are given. Its couplings of over a twentieth of the strongest join the spins only into chains. The Curie–Weiss temperature is +47 K for these classical spins.", "With the same couplings, quantum spins that all had one S would have mean-field and Curie–Weiss temperatures (S + 1)/S times as large as these classical ones. But the model's moments differ in size, and if the real spins do too, no such factor holds.", "The remaining notes are on the crystal's structure and ground state.", "In its magnetic order, a distortion strains the crystal by up to 0.2%, which is averaged out in the structure that is given."]}, "run_times": {"this_property": ["r²SCAN+rVV10 single point, 5 runs (22 atoms, 32 k-points, spin-polarised): 47 s to 2.7 min each on 16 vCPUs (Intel Xeon), summing to 6.8 min.", "r²SCAN+rVV10 single point, 17 runs (spin-polarised): from 1.9 min (11 atoms, 63 k-points) to 16 min (22 atoms, 32 k-points) on 16 vCPUs (Intel Xeon), summing to 2.1 h.", "UppASD, classical Heisenberg Monte Carlo temperature scan with the model's ground state (6 spins and 8 couplings per cell, supercells of some thousands of spins): 40 s on 16 vCPUs (AMD EPYC).", "Together these used 36 vCPU-hours."]}}